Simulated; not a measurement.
{"material": "amorphous SiO₂/largely crystalline HfO₂ with an oxide layer of 75% Al and 25% Ce", "family": "dipole layers between amorphous silica and largely crystalline hafnia", "design": {"dopant": "Al", "codopant": "Ce", "share": 25}, "added_cations_1e14_per_cm2": {"Al": 5.44, "Ce": 1.81}, "method": "Learned potentials made this structure. NEP89 quenched the two films, and PET-MAD relaxed them, and then, with every mass set to 25 u, melted the middle of the stack at 5000 K, held it at 3200 K for 4.5 ps, cooled it to 1400 K in 9 ps and then to 100 K, and relaxed it. r²SCAN at 500 eV (PAW, Γ point, dipole correction) then relaxed it for up to 12 steps, towards 0.12 eV/Å. Atoms tagged 0 stayed where the potentials put them, and those tagged 2 moved as one body. The undoped stacks' and crystalline oxides' values were calculated beforehand in the DFT code, with the same PAW files. A threshold shift is the vacuum step of a blank, which is the same stack with a layer of HfO₂, less this stack's.", "check_against_measurements": "This method missed its check: for six elements, differences between mean shifts were 0.32 V off, where 0.25 was allowed and predicting no change gives 0.44. That supports a large change's direction, and not its size. The other quantities are unchecked. Measured with Al alone, in other stacks: +40 mV for each 10¹⁴/cm² (Suarez-Segovia et al., IEEE Electron Device Letters), and +0.12 V for 0.56 nm of its oxide (Zheng et al., IEEE Transactions on Electron Devices, 2022). No measured shift was compared for Ce.", "limits": "There is no silicon channel, gate metal or fixed charge, and the layer was put at the interface by hand. The potentials have no explicit long-range electrostatics. PET-MAD's energies favour large dipoles more than r²SCAN's do, so it probably exaggerates differences between layers. The slab's free faces can set its gap. The melt's height is fixed by an assumed volume for each oxide, which the added thickness mostly repeats.", "note": "This is one small glass. Its step scatters from glass to glass by 0.6 to 1.2 V, depending on the layer, so only the mean of many is a prediction. A state's shares are as the DFT code divides it among the atoms, and another division would give other shares.", "zero_of_the_shifts": "The blank only adds HfO₂ to HfO₂, which should shift nothing, yet its vacuum step lies 0.26 ± 0.05 V from that of the stack with no layer, for an unknown cause. So the zero of these shifts is unsure by about that much, and those from the blank were mostly more negative than the measured ones. This layer's mean shift is negative from the blank and positive from the stack with no layer, so the calculation doesn't show which way it moves a threshold.", "threshold_shift_of_all_cells_V": {"mean": -0.021, "standard_error": 0.073, "cells": 122, "mean_from_the_stack_with_no_layer": 0.248}, "r2SCAN": {"vacuum_step_hafnia_less_silica_eV": -2.123, "slab_gap_eV": 0.983, "highest_filled_state_shares": {"Si": 0.03, "O": 0.94, "Hf": 0.0, "Al": 0.0, "Ce": 0.02}, "lowest_empty_state_shares": {"Si": 0.0, "O": 0.02, "Hf": 0.0, "Al": 0.0, "Ce": 0.98}, "threshold_shift_V": 0.291, "largest_force_left_eV_per_angstrom": 0.114, "dopants": {"Al": {"effective_coordination_number": 4.26, "oxygen_bond_angstrom": 1.82, "share_of_its_oxygens_on_Si": 0.33, "share_of_its_oxygens_on_Hf": 0.67}, "Ce": {"effective_coordination_number": 4.14, "oxygen_bond_angstrom": 2.174, "share_of_its_oxygens_on_Si": 0.67, "share_of_its_oxygens_on_Hf": 0.22}}, "Si_O_Si_bridges": 40, "oxygens_on_one_Si": 16, "O_O_bonds": 0}, "structure_from_the_learned_potentials": {"cell_angstrom": [10.5, 10.5, 29.0], "elements": "Si O O O O Si O Si O O O O O O O O Si O O O O Si Si O Si Si Si Si O O O O O O O O O Si O O O Si Si O O O Si O Si Si Si Si O O Si O O O O O O O Si Si O O Si Si O Si O O Hf O O O Hf O O Hf O Hf Hf Hf O O O Hf Hf Hf O O O O O O O O O O O Hf O Hf Hf O O O Hf Hf O Hf O Hf O O O O O Hf Hf O O O O O Hf O O O O Hf Hf O Hf O O O O O O O Hf Hf O Al O Al Al O O O O O Al Al Ce Ce O O O O O O Al", "tags": "111110011001101000000000011101110111111111001001100110110110101100000001212111111121211212121212122122221121111111212222212221112212211122221222111111111111111111111", "positions_angstrom": [[2.529, 9.591, 11.074], [7.439, 4.716, 11.863], [9.842, 8.994, 12.931], [1.716, 5.991, 12.459], [3.947, 10.248, 10.582], [8.188, 0.898, 6.951], [1.486, 5.811, 5.302], [5.624, 1.526, 13.366], [7.941, 7.288, 11.822], [5.612, 6.841, 7.299], [10.018, 4.666, 8.561], [9.449, 3.149, 11.83], [8.977, 4.242, 17.983], [2.063, 1.444, 7.922], [8.832, 9.272, 10.436], [3.98, 1.221, 5.973], [5.26, 0.381, 6.544], [0.76, 6.857, 7.617], [5.217, 0.581, 8.145], [10.128, 4.132, 6.055], [8.543, 2.496, 7.278], [6.962, 6.324, 8.097], [1.515, 7.2, 6.211], [6.756, 0.891, 6.139], [4.861, 9.972, 9.253], [1.439, 6.751, 11.092], [0.059, 2.126, 11.194], [0.387, 10.31, 13.065], [9.312, 0.175, 5.977], [1.495, 10.223, 10.027], [10.28, 2.89, 15.768], [5.494, 6.52, 11.94], [3.102, 7.544, 6.425], [10.435, 7.306, 10.973], [6.913, 2.369, 12.825], [5.917, 10.416, 13.421], [6.274, 9.453, 9.859], [2.962, 2.86, 12.31], [2.53, 7.971, 10.954], [10.469, 1.733, 9.585], [6.696, 5.805, 9.638], [9.822, 7.5, 16.629], [1.259, 4.335, 6.016], [4.125, 8.691, 8.56], [1.63, 5.729, 9.849], [7.865, 5.227, 7.232], [2.407, 1.551, 6.292], [2.787, 6.585, 15.978], [3.558, 7.924, 15.372], [0.943, 5.465, 8.438], [9.067, 4.085, 7.31], [7.742, 9.173, 9.246], [8.443, 4.063, 14.238], [0.387, 9.993, 7.841], [9.263, 8.211, 11.571], [0.524, 0.663, 14.52], [1.448, 0.438, 5.596], [10.198, 0.804, 12.032], [3.404, 7.927, 18.271], [7.754, 7.709, 8.53], [1.67, 2.448, 11.382], [8.077, 10.421, 8.296], [6.884, 6.089, 11.263], [8.092, 3.545, 12.753], [0.643, 8.482, 5.659], [5.111, 9.277, 6.22], [0.287, 9.986, 6.218], [4.492, 8.036, 7.103], [2.027, 2.975, 5.558], [0.948, 0.635, 8.842], [1.867, 4.512, 7.519], [3.731, 4.17, 11.8], [8.518, 9.56, 22.159], [4.658, 4.721, 15.036], [4.637, 9.553, 23.646], [3.807, 2.506, 19.934], [10.272, 0.734, 19.467], [6.457, 7.768, 18.177], [8.258, 0.464, 14.545], [7.371, 5.906, 18.548], [5.207, 7.54, 15.54], [4.916, 7.734, 19.605], [0.684, 0.798, 23.256], [2.297, 9.572, 17.923], [7.403, 0.811, 21.876], [8.836, 6.0, 20.057], [8.815, 9.511, 19.994], [5.935, 0.806, 23.27], [2.486, 6.211, 17.905], [3.275, 6.044, 22.165], [3.535, 9.597, 20.082], [1.828, 9.546, 23.684], [6.066, 9.52, 19.844], [4.638, 6.047, 23.647], [9.857, 6.002, 16.073], [1.83, 6.043, 23.684], [2.548, 2.508, 16.103], [7.083, 6.059, 23.698], [1.833, 2.544, 23.683], [2.963, 9.263, 16.053], [4.688, 4.303, 21.682], [0.686, 7.796, 23.261], [4.684, 0.801, 21.684], [0.685, 4.296, 23.26], [2.549, 2.293, 18.119], [3.394, 7.884, 13.776], [4.641, 2.555, 23.639], [3.465, 6.087, 20.038], [7.423, 9.56, 18.36], [10.228, 7.777, 19.581], [5.327, 1.92, 14.981], [4.856, 0.647, 19.671], [7.19, 5.452, 16.48], [10.212, 4.282, 19.579], [9.93, 0.81, 21.672], [6.016, 6.085, 20.05], [9.935, 7.804, 21.677], [4.688, 7.795, 21.687], [9.888, 9.559, 23.63], [5.934, 4.306, 23.272], [8.521, 6.059, 22.165], [6.544, 10.264, 16.57], [7.406, 7.807, 21.88], [7.084, 2.557, 23.692], [7.08, 9.557, 23.689], [8.882, 7.591, 18.054], [4.665, 4.459, 19.417], [8.827, 2.456, 19.915], [2.157, 0.796, 21.868], [9.889, 6.054, 23.638], [0.859, 9.46, 19.579], [8.519, 2.56, 22.161], [3.274, 9.547, 22.167], [6.565, 1.229, 18.624], [9.317, 1.14, 15.986], [0.779, 6.004, 19.223], [9.932, 4.308, 21.676], [2.161, 7.794, 21.875], [7.405, 4.312, 21.881], [2.157, 4.295, 21.87], [0.874, 2.606, 19.461], [9.891, 2.556, 23.632], [5.936, 7.803, 23.274], [3.273, 2.547, 22.162], [3.693, 0.565, 18.029], [6.075, 1.549, 16.706], [4.813, 2.784, 17.279], [1.253, 2.358, 14.914], [7.726, 2.735, 18.491], [9.068, 8.641, 15.764], [4.752, 5.727, 17.766], [7.727, 2.378, 16.669], [1.099, 0.79, 17.773], [1.903, 9.973, 12.55], [4.169, 3.154, 15.646], [5.476, 5.856, 16.138], [3.771, 5.908, 13.043], [7.138, 9.222, 14.625], [0.751, 7.922, 17.43], [6.603, 3.977, 18.989], [4.2, 1.792, 12.598], [2.269, 3.148, 13.754], [2.722, 4.273, 18.289], [9.066, 0.381, 17.867], [8.783, 4.535, 15.929]]}, "structure_after_r2SCAN": {"cell_angstrom": [10.5, 10.5, 29.0], "elements": "Si O O O O Si O Si O O O O O O O O Si O O O O Si Si O Si Si Si Si O O O O O O O O O Si O O O Si Si O O O Si O Si Si Si Si O O Si O O O O O O O Si Si O O Si Si O Si O O Hf O O O Hf O O Hf O Hf Hf Hf O O O Hf Hf Hf O O O O O O O O O O O Hf O Hf Hf O O O Hf Hf O Hf O Hf O O O O O Hf Hf O O O O O Hf O O O O Hf Hf O Hf O O O O O O O Hf Hf O Al O Al Al O O O O O Al Al Ce Ce O O O O O O Al", "tags": "111110011001101000000000011101110111111111001001100110110110101100000001212111111121211212121212122122221121111111212222212221112212211122221222111111111111111111111", "positions_angstrom": [[2.555, 9.53, 11.001], [7.504, 4.634, 11.846], [9.925, 8.875, 12.837], [1.749, 5.961, 12.42], [3.95, 10.251, 10.57], [8.188, 0.898, 6.951], [1.486, 5.811, 5.302], [5.747, 1.321, 13.191], [7.989, 7.212, 11.827], [5.612, 6.841, 7.299], [10.018, 4.666, 8.561], [9.51, 3.082, 11.699], [9.226, 3.906, 17.759], [2.063, 1.444, 7.922], [8.832, 9.224, 10.426], [3.98, 1.221, 5.973], [5.26, 0.381, 6.544], [0.76, 6.857, 7.617], [5.217, 0.581, 8.145], [10.128, 4.132, 6.055], [8.543, 2.496, 7.278], [6.962, 6.324, 8.097], [1.515, 7.2, 6.211], [6.756, 0.891, 6.139], [4.861, 9.972, 9.253], [1.479, 6.698, 11.043], [0.107, 2.039, 11.13], [0.454, 10.185, 12.968], [9.312, 0.175, 5.977], [1.497, 10.203, 10.011], [10.453, 2.692, 15.641], [5.552, 6.395, 11.938], [3.102, 7.544, 6.425], [10.458, 7.216, 10.861], [6.99, 2.203, 12.62], [6.05, 10.212, 13.152], [6.273, 9.446, 9.862], [3.029, 2.713, 12.171], [2.535, 7.926, 10.836], [10.426, 1.691, 9.54], [6.738, 5.762, 9.627], [10.022, 7.202, 16.381], [1.259, 4.335, 6.016], [4.125, 8.691, 8.56], [1.685, 5.657, 9.828], [7.865, 5.227, 7.232], [2.407, 1.551, 6.292], [3.015, 6.303, 15.672], [3.808, 7.669, 15.136], [0.943, 5.465, 8.438], [9.067, 4.085, 7.31], [7.736, 9.172, 9.235], [8.564, 3.747, 14.123], [0.387, 9.993, 7.841], [9.308, 8.117, 11.486], [0.651, 0.486, 14.433], [1.448, 0.438, 5.596], [10.248, 0.741, 12.014], [3.617, 7.545, 18.041], [7.754, 7.709, 8.53], [1.735, 2.281, 11.258], [8.077, 10.421, 8.296], [6.929, 6.002, 11.246], [8.161, 3.389, 12.62], [0.643, 8.482, 5.659], [5.111, 9.277, 6.22], [0.287, 9.986, 6.218], [4.492, 8.036, 7.103], [2.027, 2.975, 5.558], [0.948, 0.635, 8.842], [1.867, 4.512, 7.519], [3.765, 4.012, 11.608], [8.826, 9.166, 21.899], [4.885, 4.397, 14.852], [4.946, 9.159, 23.385], [4.062, 2.126, 19.699], [10.523, 0.362, 19.214], [6.695, 7.377, 17.884], [8.386, 0.205, 14.351], [7.656, 5.546, 18.319], [5.44, 7.227, 15.312], [5.172, 7.352, 19.328], [0.992, 0.404, 22.996], [2.552, 9.224, 17.713], [7.711, 0.417, 21.615], [9.133, 5.627, 19.816], [9.079, 9.131, 19.723], [6.243, 0.412, 23.009], [2.743, 5.839, 17.6], [3.584, 5.65, 21.904], [3.818, 9.21, 19.825], [2.137, 9.152, 23.423], [6.335, 9.134, 19.544], [4.946, 5.654, 23.386], [10.099, 5.705, 15.833], [2.138, 5.649, 23.423], [2.787, 2.187, 15.875], [7.391, 5.666, 23.437], [2.141, 2.151, 23.422], [3.246, 8.981, 15.864], [4.996, 3.909, 21.421], [0.994, 7.402, 23.0], [4.992, 0.407, 21.424], [0.993, 3.902, 22.999], [2.798, 1.928, 17.901], [3.638, 7.727, 13.553], [4.949, 2.161, 23.378], [3.737, 5.692, 19.784], [7.685, 9.152, 18.063], [10.5, 7.428, 19.323], [5.547, 1.619, 14.834], [5.132, 0.266, 19.418], [7.435, 5.128, 16.279], [10.508, 3.936, 19.322], [10.239, 0.416, 21.412], [6.276, 5.716, 19.783], [10.243, 7.411, 21.416], [4.996, 7.402, 21.427], [10.196, 9.166, 23.37], [6.243, 3.912, 23.011], [8.829, 5.665, 21.904], [6.721, 9.927, 16.346], [7.714, 7.414, 21.619], [7.392, 2.163, 23.431], [7.389, 9.163, 23.428], [9.125, 7.227, 17.831], [4.922, 4.074, 19.146], [9.097, 2.082, 19.665], [2.465, 0.402, 21.608], [10.197, 5.66, 23.378], [1.125, 9.102, 19.364], [8.827, 2.166, 21.9], [3.582, 9.153, 21.906], [6.821, 0.887, 18.409], [9.469, 0.897, 15.774], [1.043, 5.659, 18.921], [10.241, 3.914, 21.415], [2.47, 7.401, 21.614], [7.714, 3.919, 21.62], [2.466, 3.902, 21.609], [1.13, 2.24, 19.235], [10.199, 2.162, 23.372], [6.245, 7.409, 23.013], [3.582, 2.154, 21.901], [3.958, 0.209, 17.794], [6.28, 1.207, 16.529], [5.025, 2.459, 17.128], [1.416, 2.178, 14.776], [7.972, 2.383, 18.286], [9.15, 8.312, 15.578], [4.944, 5.373, 17.503], [7.911, 2.058, 16.483], [1.357, 0.435, 17.558], [1.97, 9.869, 12.494], [4.414, 2.856, 15.498], [5.734, 5.545, 15.909], [3.811, 5.658, 12.97], [7.264, 8.962, 14.327], [0.951, 7.654, 17.149], [6.859, 3.626, 18.758], [4.277, 1.673, 12.554], [2.293, 3.057, 13.584], [2.929, 3.908, 18.03], [9.312, 0.029, 17.602], [9.062, 4.22, 15.748]]}, "run_times": ["melt and quench of 2 cells with the learned potential PET-MAD, 64 runs (165 atoms): 2,062 to 5,563 s each on 4 vCPUs (AMD EPYC, Intel Xeon).", "r²SCAN relaxation, 128 runs (165 atoms): 349 to 7,947 s each on 16 vCPUs (AMD EPYC, Intel Xeon).", "HSE06 single point, 4 runs (165 atoms): 695 to 924 s each on 16 vCPUs (AMD EPYC)."]}